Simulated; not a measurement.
{"formula": "NiMn3O8", "space_group": "R-3m", "property": "magnetocrystalline anisotropy and orbital moments", "method": {"name": "r²SCAN with spin–orbit coupling, in the projected form, by second variation, without the spins' canting", "program": "dft", "known_error": "On insulators with first-row d³ or high-spin d⁵ ions in our tests, it missed the measured anisotropy by up to 0.35 meV per magnetic atom. On eight of those in the DFT code, second variation missed by up to 0.13 meV, which was half of that crystal's measured value, and gave the wrong sign for one with a tiny anisotropy. r²SCAN has no unique form for spins that can tilt. On 60 random magnets with small cells, in the DFT code but with older PAW data and coarser k-meshes, the spin–orbit part in its multicollinear form, which we trust less, differed from the projected form's by a median of 21%, and had the other sign for 6."}, "notes": ["Spin–orbit coupling is added to the collinear state by second variation. In r²SCAN the spin moments within atomic spheres are Mn ±2.57 μB. This calculation leaves out the U, so its moments and gap differ from the ground state's. Without spin–orbit coupling, and on a rough k-mesh, the gap is about 1.5 eV.", "The anisotropy is for 0 K, and includes the dipolar energy. We haven't tested the orbital moments against measurements.", "An element's sites are numbered as they come in the structure.", "The remaining notes are on the crystal's structure and ground state.", "In our tests on oxides, the gap in r²SCAN with a U missed measured ones by 0.5 eV on average, and was about as often too wide as too narrow.", "r²SCAN+U can choose the wrong magnetic order, or give one to a crystal that really has none."], "caution": "Some of these results are doubtful; see the notes after them.", "structure": {"cell": {"a": 5.706, "c": 13.668}, "sites": [["Ni", "3a", 0, 0, 0], ["Mn", "9d", 0.5, 0, 0.5], ["O", "6c", 0, 0, 0.2373], ["O", "18h", 0.1468, 0.8532, 0.0866]], "relaxed_in": "r²SCAN+U (U = 2.4 eV on Ni and 1.7 eV on Mn)", "starting_structure": "a calculated one from the Alexandria database"}, "values": {"anisotropy_constant_MJ_per_m3": -0.27, "anisotropy_energy_meV_per_magnetic_atom": -0.073, "easy_plane_at_right_angles_to": "c", "direction_is_clear_of_the_known_error": false, "orbital_moments_μB": {"spins along c": {"Mn": -0.012, "O1": 0.003, "O2": -0.002}, "spins along a": {"Mn": -0.012, "O1": 0.003, "O2": -0.002}}}, "ground_state": {"method": "r²SCAN+U", "program": "dft", "energy_above_hull_meV_per_atom": 122, "magnetic_order": "antiferromagnetic"}, "notes_on_the_results": {"notes": ["In the calculated order, spins are parallel out to 2.85 Å, and opposed in all of the Mn–Mn pairs at 4.84 Å and in none at 4.94 Å. The real crystal's pattern can be another.", "The spins come out lying in the plane at right angles to c. Along c they cost 0.073 meV per magnetic atom more, so K = −0.274 MJ/m³. In our tests on insulators semilocal functionals have missed by as much as this K, so which direction is easiest is in some doubt.", "In meV per magnetic atom, the energy along a less that along c is made of +0.039 from spin–orbit coupling in second variation and −0.112 from the dipolar fields between the atoms (without a sample's shape). Half the change in each element's spin–orbit energy is Ni −0.007, Mn +0.045, O +0.002. That splits what two elements cause together equally between them, and would add up to the first part if second order were exact.", "Orbital moments are means over a site's atoms, projected on orthogonalised (Löwdin) atomic orbitals, in second variation, and positive where parallel to the atom's spin.", "The dipolar part is summed over the spin density of the run without spin–orbit coupling. It leaves out each atom's field on itself, taking an atom to be all the points that lie nearest to it. With touching spheres as the atoms, it would be −0.109 meV per magnetic atom, in place of −0.112.", "In its projected form, r²SCAN sees the spin density only along the direction that is being tested, so a tilt of the spins away from that direction has no exchange field. Symmetry lets the spins cant when they lie along some of these directions. The projected form leaves out the energy of that canting, which can exceed the whole anisotropy, and reverse its sign. Second variation in the multicollinear form, which includes canting but can also give an ion a false anisotropy, above all one of spin ½, comes out unstable, so the collinear order may be no minimum.", "The finest k-mesh has 256 points, with a smearing of 0.05 eV. The directions are compared by their free energies at that smearing. The PAW data and the cutoff, of 594 eV, are the defaults of the DFT code.", "The remaining notes are on the crystal's structure and ground state.", "Another structure of this formula, one from the Materials Project in space group R-3m too but with its atoms arranged differently, lies 9 meV per atom below the crystal."]}, "run_times": {"this_property": ["r²SCAN single point (24 atoms, 32 k-points, spin-polarised): 22 s on 4 vCPUs (Intel Xeon).", "NumPy and SciPy, dipolar sum over the spin density: 22 s on 4 vCPUs (Intel Xeon).", "r²SCAN single point with force-theorem magnetic anisotropy, continued from the converged state, 3 runs (24 atoms, 32 k-points, spin-polarised): from 79 s to 4.8 min (256-point k-mesh for the non-self-consistent bands) on 4 vCPUs (Intel Xeon), summing to 8.8 min.", "Together these used 38 vCPU-minutes."]}}